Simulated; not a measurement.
{"formula": "Mn2FeRh", "space_group": "I-4m2", "property": "magnetocrystalline anisotropy and orbital moments", "method": {"name": "r²SCAN with spin–orbit coupling, in the projected form, by second variation, summed by tetrahedra", "program": "dft", "known_error": "On 20 ferromagnetic metals in our tests, given their measured structures and orders, it had the measured easy direction for 16 and the anisotropy constant within a factor of two for 10, but another order can reverse its sign. r²SCAN has no unique form for spins that can tilt. On 60 random magnets with small cells, in the DFT code but with smearing, older PAW data and coarser k-meshes, the spin–orbit part in its multicollinear form, which we trust less, differed from the projected form's by a median of 21%, and had the other sign for 6. In the projected form, second variation came within 10% of self-consistent runs for 56 of the 58 of those that had both."}, "notes": ["The anisotropy field is 2K/M, the magnetic hardness is √(K/μ₀M²), and the bound on the energy product is for a coercivity as large as that field.", "The anisotropy is for 0 K, and includes the dipolar energy. We haven't tested the orbital moments against measurements.", "The remaining notes are on the crystal's structure and ground state.", "r²SCAN puts the magnetic metals Cr, Fe and Co too low in energy beside many of their compounds, so one that has been made can seem unstable, most of all where that element is among its competing phases.", "r²SCAN can give a metal moments that are too large, or that the real one lacks, and can choose the wrong order.", "r²SCAN's large moments on Mn made several metals' volumes over 5% too large in our tests."], "caution": "Some of these results are doubtful; see the notes after them.", "structure": {"cell": {"a": 3.823, "c": 7.409}, "sites": [["Mn", "2a", 0, 0, 0], ["Mn", "2c", 0, 0.5, 0.25], ["Fe", "2b", 0, 0, 0.5], ["Rh", "2d", 0, 0.5, 0.75]], "relaxed_in": "r²SCAN", "starting_structure": "a calculated one from the Alexandria database"}, "values": {"anisotropy_constant_MJ_per_m3": 0.15, "anisotropy_energy_meV_per_magnetic_atom": 0.017, "easy_axis": "c", "direction_is_clear_of_the_k_point_error": true, "anisotropy_field_T": 0.52, "magnetic_hardness_parameter": 0.61, "bound_on_the_energy_product_kJ_per_m3": 99, "spin_magnetisation_T": 0.7, "orbital_moments_μB": {"spins along c": {"Mn1": 0.012, "Mn2": 0.014, "Fe": 0.06, "Rh": 0.024}, "spins along a": {"Mn1": 0.017, "Mn2": 0.009, "Fe": 0.068, "Rh": 0.032}}}, "ground_state": {"method": "r²SCAN", "program": "dft", "energy_above_hull_meV_per_atom": 98, "magnetic_order": "ferrimagnetic"}, "notes_on_the_results": {"notes": ["In the calculated order, spins are opposed in all of the Mn1–Mn2 pairs at 2.66 Å and in all of the Fe–Mn1 pairs at 2.70 Å. An element's sites are numbered as they come in the structure. The real crystal's pattern can be another.", "Spin–orbit coupling is added to the collinear state by second variation. In r²SCAN the spin moments within atomic spheres are Mn1 −3.75, Mn2 3.71, Fe 3.08, Rh 0.36 μB. The magnetic atoms are taken to be those of Mn1, Mn2 and Fe.", "The easy axis is c. Spins at right angles to it, along a, cost 0.0165 meV per magnetic atom more, so K = 0.147 MJ/m³, to within about 0.058 from the k-points and how they are summed.", "In meV per magnetic atom, the energy along a less that along c is made of −0.0052 from spin–orbit coupling in second variation with smearing, +0.0023 from removing the smearing and +0.0194 from the dipolar fields between the atoms (without a sample's shape). Half the change in each element's spin–orbit energy is Mn +0.0606, Fe −0.0803, Rh +0.0129. That splits what two elements cause together equally between them, and would add up to the first part if second order were exact.", "Orbital moments are means over a site's atoms, projected on orthogonalised (Löwdin) atomic orbitals, in second variation, and positive where parallel to the atom's spin.", "The elements' parts nearly cancel, so second variation may be far off a self-consistent result.", "The dipolar part is summed over the spin density of the run without spin–orbit coupling. It leaves out each atom's field on itself, taking an atom to be all the points that lie nearest to it. With touching spheres as the atoms, it would be +0.0187 meV per magnetic atom, in place of +0.0194.", "In its projected form, r²SCAN sees the spin density only along the direction that is being tested, so a tilt of the spins away from that direction has no exchange field.", "The finest k-mesh has 23,328 points. The directions' energies are summed on it by tetrahedra, which have no smearing but converge more slowly with the k-mesh. The density, the spin and orbital moments and the elements' shares have a Gaussian smearing of 0.1 eV. The PAW data and the cutoff, of 561 eV, are the defaults of the DFT code."]}, "run_times": {"this_property": ["r²SCAN single point (4 atoms, 864 k-points, spin-polarised): 37 s on 4 vCPUs (Intel Xeon).", "NumPy and SciPy, dipolar sum over the spin density: 2 s on 4 vCPUs (Intel Xeon).", "r²SCAN single point with force-theorem magnetic anisotropy, continued from the converged state, 2 runs (4 atoms, 864 k-points, spin-polarised): 5.6 min (6,912-point k-mesh for the non-self-consistent bands) and 9.7 min (23,328-point k-mesh for the non-self-consistent bands) on 4 vCPUs (Intel Xeon).", "Together these used 64 vCPU-minutes."]}}